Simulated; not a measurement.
{"formula": "Ca3P3N7", "space_group": "P2/c", "property": "refractive index and optical absorption", "method": {"name": "r²SCAN by independent particles, moved to HSE06's gap, without excitons, local fields, phonons or spin–orbit coupling", "program": "dft", "known_error": "In our tests on 54 crystals with direct gaps over 1.2 eV, it missed the refractive index measured below the gap by 3% on average, while Abbe numbers were about a quarter too high, and absorption near the edge was often only half the measured."}, "notes": ["Coordinates of k are in the reciprocal axes of the conventional cell.", "The remaining notes are on the crystal's structure and ground state.", "The gap in r²SCAN is typically 20 to 30% too narrow, by our tests."], "structure": {"cell": {"a": 6.635, "b": 7.141, "c": 7.005, "beta": 104.67}, "sites": [["Ca", "2e", 0, 0.0276, 0.25], ["Ca", "4g", 0.2328, 0.4011, 0.935], ["P", "2f", 0.5, 0.1419, 0.25], ["P", "4g", 0.3197, 0.2102, 0.5754], ["N", "2f", 0.5, 0.6954, 0.25], ["N", "4g", 0.0969, 0.2886, 0.5728], ["N", "4g", 0.3192, 0.0196, 0.0976], ["N", "4g", 0.3791, 0.2805, 0.3684]], "relaxed_in": "r²SCAN", "starting_structure": "a guess, made by putting other elements into another crystal's structure, and relaxing or resizing it with learned potentials"}, "values": {"refractive_index_at_long_wavelengths": 2.04, "electronic_permittivity": 4.18, "refractive_index_at_589_nm": 2.09, "refractive_index_at_589_nm_by_polarisation": {"nearly perpendicular to the ab plane": 2.07, "along b": 2.07, "at 3° from a": 2.13}, "birefringence_at_long_wavelengths": 0.052, "birefringence_at_589_nm": 0.058, "abbe_number": 35, "onset_of_direct_absorption_at_1_per_μm_eV": 4.79, "onset_above_band_gap_eV": 0.18, "onset_of_direct_absorption_at_10_per_μm_eV": 5.48, "direct_absorption_at_589_nm_per_μm": 0, "efficiency_of_an_ideal_solar_cell_0.5_μm_thick_by_direct_absorption_percent": 0.0}, "ground_state": {"method": "r²SCAN", "program": "dft", "energy_above_hull_meV_per_atom": 16, "magnetic_order": "none"}, "notes_on_the_results": {"notes": ["Every transition is moved up by 0.92 eV, which makes the least direct gap 4.77 eV, as in HSE06. The band gap in HSE06 is 4.60 eV, and without phonons nothing is absorbed between the two.", "The transition across r²SCAN's least direct gap, at a point near k = (0.08, 0, −0.51), is weak: its Kane energy 2|p|²/m is 0.45 eV, as a mean over polarisations. That is summed over the 2 transitions within about 0.03 eV of the lowest. The first transition at that point whose mean Kane energy is 1 eV or more lies 0.96 eV higher.", "Some polarisation reaches 1 per μm at 4.77 eV, and at 5.01 eV all of them do, a spread of 0.24 eV. The first polarisation lies at 15° from a and the last along b, 90° apart.", "Up to 12 eV, the mean ε₂, smoothed, has a peak of 5.4 at 9.1 eV.", "The onsets share the error of HSE06's gap. In our tests on crystals other than halides to which it gave 4 to 6 eV, HSE06 missed 14 measured band gaps by 0.4 eV on average, nearly always too narrow, and 28 edges of absorption by as much, either way."]}, "run_times": {"this_property": ["HSE06 single point with band energies (26 atoms, 3×3×3 k-mesh, bands at 10 k-points): 34 s on 16 vCPUs (AMD EPYC).", "r²SCAN single point with independent-particle optics, 2 runs (26 atoms, 60 k-points): 33 s (1 k-point for the optics, 73 empty bands) and 10 min (102 empty bands) on 4 vCPUs (AMD EPYC).", "Together these used 53 vCPU-minutes."]}}